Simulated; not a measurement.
{"series": "W adatoms at steps of Mg", "what_changes": "the step", "about": "These values are gathered from the members' own records, and the series may have further members that aren't given here. A pair of members is compared in the methods that have both. The methods disagree on it if two put it in opposite orders, each by more than any stated margin, and it's otherwise too close to tell if one is within that margin. Signs are counted likewise. A percentage is null where the mean size is within the margin. Agreement between methods doesn't show that they're right.", "quantities": [{"quantity": "barrier for hopping along the step's foot, in eV", "methods_and_checks": ["Plane-wave PAW in the DFT code. Sites and paths were searched on a learned potential that was corrected to each member's first method, and were converged in every semilocal one, while any hybrid's values are single points. The steps lie only four to six rows apart, and wider terraces weren't tried. That, the slab's thinness and its k-mesh can each move a small value by a large part of itself. A barrier for hopping is the highest saddle on the lowest route that was found from the adatom's lowest site to a copy of it, less that site's energy. Against 5 measured barriers along steps, r²SCAN+rVV10's median error is 35% (0.27 eV), and against 10 measured Ehrlich–Schwoebel barriers it is 0.15 eV (120% of their mean size), with 0.68 eV the worst. PBEsol's are 39% and 136%, and RPBE's 30% and 98%. Always guessing the median measured value would err by 18% and 0.05 eV (44%), so both miss our marks. It was noticed afterwards that one measured descent probably counts from a trap at the step's brink. Counted so, r²SCAN+rVV10's median error falls to 0.10 eV (85%), which still misses. Real steps have kinks, at which descent can be easier."], "members": [{"member": "a B step (with a triangular microfacet) of Mg(0001)", "note": "Its own record lists a doubt, and the adatom is only metastable on the surface.", "r²SCAN+rVV10": 0.153, "PBEsol": 0.1, "RPBE": 0.153}, {"member": "an A step (with a square microfacet) of Mg(0001)", "note": "Its own record lists a doubt, and the adatom is only metastable on the surface.", "r²SCAN+rVV10": 0.465, "PBEsol": 0.461, "RPBE": 0.444}], "agreement": {"margin": 0.02, "all methods": {"on_each_member's_sign": {"agree": 2, "disagree": 0}, "on_each_pair's_order": {"agree": 1, "disagree": 0}}, "PBEsol against r²SCAN+rVV10": {"on_each_member's_sign": {"agree": 2, "disagree": 0}, "on_each_pair's_order": {"agree": 1, "disagree": 0}, "mean_difference": -0.0285, "mean_absolute_difference_as_percent_of_the_mean_size": 9.2, "mean_absolute_difference_in_changes_between_members_as_percent_of_their_mean_size": 15.7}, "RPBE against r²SCAN+rVV10": {"on_each_member's_sign": {"agree": 2, "disagree": 0}, "on_each_pair's_order": {"agree": 1, "disagree": 0}, "mean_difference": -0.0105, "mean_absolute_difference_as_percent_of_the_mean_size": 3.4, "mean_absolute_difference_in_changes_between_members_as_percent_of_their_mean_size": 6.7}}}, {"quantity": "adsorption energy at the step's foot, in eV", "methods_and_checks": ["Plane-wave PAW in the DFT code. Sites and paths were searched on a learned potential that was corrected to each member's first method, and were converged in every semilocal one, while any hybrid's values are single points. The steps lie only four to six rows apart, and wider terraces weren't tried. That, the slab's thinness and its k-mesh can each move a small value by a large part of itself. An adsorption energy is from the clean slab and the free atom, and is negative where the atom binds. Against 26 measured adsorption energies of metal atoms, nearly all on metals, r²SCAN+rVV10's median error is 26% (0.53 eV; always guessing the measured median gives 15%), and it binds too strongly in 21. That misses our mark of 10%."], "members": [{"member": "a B step (with a triangular microfacet) of Mg(0001)", "note": "Its own record lists a doubt, and the adatom is only metastable on the surface.", "r²SCAN+rVV10": -3.44, "PBEsol": -3.97, "RPBE": -3.101}, {"member": "an A step (with a square microfacet) of Mg(0001)", "note": "Its own record lists a doubt, and the adatom is only metastable on the surface.", "r²SCAN+rVV10": -3.471, "PBEsol": -3.925, "RPBE": -3.116}], "agreement": {"margin": 0.02, "all methods": {"on_each_member's_sign": {"agree": 2, "disagree": 0}, "on_each_pair's_order": {"agree": 0, "disagree": 1}}, "PBEsol against r²SCAN+rVV10": {"on_each_member's_sign": {"agree": 2, "disagree": 0}, "on_each_pair's_order": {"agree": 0, "disagree": 1}, "mean_difference": -0.492, "mean_absolute_difference_as_percent_of_the_mean_size": 14.2, "mean_absolute_difference_in_changes_between_members_as_percent_of_their_mean_size": 245.2}, "RPBE against r²SCAN+rVV10": {"on_each_member's_sign": {"agree": 2, "disagree": 0}, "on_each_pair's_order": {"agree": 0, "disagree": 0, "too_close_to_tell": 1}, "mean_difference": 0.347, "mean_absolute_difference_as_percent_of_the_mean_size": 10.0, "mean_absolute_difference_in_changes_between_members_as_percent_of_their_mean_size": 51.6}}}]}